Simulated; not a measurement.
{"title": "Br₂ splitting its Br–Br bond, from starts over InBr and As, on bare In₀.₅Ga₀.₅As(110) (after 1 Br₂)", "sort": "a cation's further halogenation", "process": "chemical etching, by neutral molecules or atoms in a vacuum, with no ions, light or solvent", "equation": "*InBr + Br₂(g) → *InBr–Br + Br (on 1 As), where Br63 is shared with In53", "notation": "A star marks an atom that is bound to the rest of the solid, a dot a dangling bond, and (g) one molecule or atom in the gas. A cation is written with every halogen that touches it, shared ones included, and without its other anions, so that isn't its valence.", "surface": "bare In₀.₅Ga₀.₅As(110). The surface had already been through *In + *As + Br₂(g) → *In–Br + *As–Br. Each earlier step gave the lowest such product that a search found, whatever its barrier.", "molecules": ["Br₂, bromine"], "series": [{"series": "A molecule parts over two of the surface's atoms (the etchant: Br₂; the proton's relay: none; the earlier steps: 1 × Br₂ on one cation; the atoms to which its halves are drawn: a cation and As)", "what_changes": "the surface and its site", "here": "bare In₀.₅Ga₀.₅As(110); In and As"}, {"series": "A molecule parts over two of the surface's atoms (the etchant: Br₂; the proton's relay: none; the surface: bare In₀.₅Ga₀.₅As(110); the atoms to which its halves are drawn: In and As; the earlier steps' gas: Br₂)", "what_changes": "the number of earlier steps on that atom", "here": "1"}, {"series": "A molecule parts over two of the surface's atoms (the etchant: X₂; the proton's relay: none; the surface: bare In₀.₅Ga₀.₅As(110); the earlier steps: 1 × X₂ on one In; the atoms to which its halves are drawn: In and As)", "what_changes": "the halogen X", "here": "Br"}], "method": {"slab": "The slab was cut from the bulk crystal, with 5 atomic layers and a bare, relaxed back. The lowest 2 are held. For this record DFT relaxed all but the 24 held atoms of the slab's 62 (Ga₁₅In₁₅As₃₀Br₂), in a periodic cell of 10.16 by 14.35 Å at 90° (1.46 nm²) that is 27.5 Å high. The cell's sides and the held atoms' places were set beforehand, with our DFT code, another plane-wave PAW code.", "dft": "Plane-wave PAW DFT in VASP 6.6.1, with a cutoff of 500 eV, a 2×2 mesh of k-points shifted from Γ by 0.5 and 0.5 of a step, Gaussian smearing of 0.01 eV and a dipole correction. Each gas is one molecule in a box, at the same cutoff. The PAW datasets are VASP's As_GW, As_d, Br_GW, Ga_d and In_d, whose projectors are applied in real space on slabs. Of an element's two, the one with the d shell as valence is for its atoms in the bonds that the search named, those that leave, those bound to N, O or F before the step, and a gas's. Structures were converged on r²SCAN+rVV10's own forces, to 0.045 eV/Å unless a doubt says otherwise, by our optimiser, in which a learned potential only chooses the next point. Each energy is then a single point from a fresh start, with its total moment held at a whole number. Where a closed shell on a slab had orbitals that polarise easily, or a narrow gap, a start with opposed moments was tried too, and a triplet if that won, if the gap was narrow or, in r²SCAN+rVV10, if one atom had filled and empty levels close together. A molecule with a small gap was tried at other total moments. Other methods began from r²SCAN+rVV10's moments, and on a slab kept an open shell's total. The lowest state is given, and that search can miss a lower one. The values in HSE06-D3(BJ), rev-vdW-DF2 and RPBE are such single points on r²SCAN+rVV10's structures, and not those methods' own minima or saddles. RPBE has no dispersion term, so can put a state that dispersion binds, as it does a large adsorbed molecule, far too high. Short launches in RPBE start each run, seed its spins, and print the charges of r²SCAN+rVV10's orbitals, which they then hold still. Their energies and forces, of which VASP can warn, aren't used. HSE06's exact exchange is on VASP's coarser grid (PRECFOCK = Fast), which by an estimate puts about 1% of such cases off by 0.02 to 0.05 eV, or over 10% of a small value.", "search": "Paths were searched with the potential PET-MAD (PET-MAD-S 1.6, learned from r²SCAN without spin), with D3(BJ) added. From 4 choices of reacting atoms it relaxed 110 poses with the bonds half made, tried to climb from 16 of them to saddles, and drove the bonds from 10 other starts, and found 16 paths, repeats included. The choices were of these sorts: over two bonded atoms; over two atoms that aren't bonded. 3 of the lowest paths were then tried in DFT. The record gives one that runs downhill from the gas if there is one, and otherwise the lowest, preferring those without side reactions. Each saddle has a negative curvature in DFT, and was followed down on both sides. A lower path, or another reaction altogether, may exist. Any barrier between the gas and the path's start wasn't searched for in DFT. Beside those counts, a second search from 38 new starts, with another learned potential, offered DFT no further path.", "zero_point_terms": "They are harmonic, from the vibrations of 9 atoms at and around the reacting bonds, with all the others held. DFT's are from central differences of 0.03 Å, which soften the turning of an X–H, so that a free H₂'s or HF's reads up to about 200i cm⁻¹. "}, "known_errors": ["This sort of step hasn't been checked against measurements. Where 17 saddles from the same search were set against experiments, mostly for small molecules on silicon and metals, r²SCAN+rVV10's energy from the gas was off by 0.38 eV on average (70% of their mean size), and too low in 16. These checks, and any counts of repeated searches, are from calculations in our DFT code, another code. The quickest 26 of 28 steps that were searched afresh in both codes had the same sort of outcome, though in one a search found only a part of the path. Their r²SCAN+rVV10 barriers and other energies differed by a mean 0.018 eV (under 2%), and by at most 0.05 eV but for two reaction energies (0.13 and 0.28 eV), whose searches probably found different products. The other 2 weren't compared.", "In a random 44 steps with a whole barrier, a harder search from another seed moved that by a mean 0.04 eV (3%), and lowered no highest saddle by over 0.05 eV, but in two it found only a barrier 0.3 or 0.5 eV (5 or 48%) higher. Of eight with a partial or stray path, it lowered one by 1.05 eV (75% of those barriers' mean). Of 11 with no barrier, it gave a saddle in one. ", "Energies are electronic ones, extrapolated to no smearing, with no zero-point, thermal or entropy terms and no spin–orbit coupling. They hold for this slab and coverage, and the slab's size wasn't varied for this case.", "A surface that earlier steps prepared may not be in its lowest form. "], "doubts": ["In this step both of the molecule's halves form new bonds. A step in which one atom is taken and the rest escapes as a radical wasn't searched, and may be easier.", "The alloy is modelled as ordered, with alternate cube planes of In and Ga, so that the two alternate along the face's chains.", "Some of these results are doubtful; see the notes after them."], "reacting_bonds": {"mechanism_searched": "The molecule's Br goes to In. Its other Br is drawn towards As, but may end elsewhere.", "site_and_mechanism": "over two bonded atoms", "bonds_to_form": ["In52–Br63"], "bonds_to_break": ["Br63–Br64"], "pairs_that_the_search_drew_together": ["As60–Br64"], "bonds_free_to_break_or_stay": ["In52–As60"]}, "outcome": "One saddle was found on the path. On its path the gas has already split at other atoms by the path's start, at -2.32 eV in r²SCAN+rVV10, and the way on to the named cation is uphill.", "values": [{"quantity": "barrier, for a later part of the step", "definition": "The energy of the saddle less that of the path's start.", "eV": {"r²SCAN+rVV10": 0.38, "HSE06-D3(BJ)": 0.45, "rev-vdW-DF2": 0.25, "RPBE": 0.47}, "agreement": "The slab's 3 methods with dispersion span 0.20 eV, or 53% of r²SCAN+rVV10's value.", "zero_point_term_to_add_eV": {"r²SCAN+rVV10": -0.01}}, {"quantity": "saddle's energy from the gas, for a later part of the step", "definition": "The energy of the saddle less that of the reactants apart. It's negative where the saddle lies below the gas's level.", "eV": {"r²SCAN+rVV10": -1.94, "HSE06-D3(BJ)": -2.01, "rev-vdW-DF2": -1.82, "RPBE": -0.93}, "agreement": "The slab's 3 methods with dispersion agree on the sign, and span 0.19 eV, or 10% of r²SCAN+rVV10's value. RPBE, without dispersion, has the same sign as r²SCAN+rVV10.", "zero_point_term_to_add_eV": {"r²SCAN+rVV10": 0.01}}, {"quantity": "reverse barrier, for a part of the step", "definition": "The energy of the saddle less that of the path's end.", "eV": {"r²SCAN+rVV10": 0.03, "HSE06-D3(BJ)": -0.04, "rev-vdW-DF2": 0.06, "RPBE": 0.17}, "agreement": "The slab's 3 methods with dispersion disagree on the sign, and span 0.10 eV.", "zero_point_term_to_add_eV": {"r²SCAN+rVV10": 0.0}}, {"quantity": "largest rise, for a part of the step", "definition": "Each method's own largest rise from one state to a later one, between the reactants and the products, among the states that it calculated. In r²SCAN+rVV10 it's from the path's start to the saddle.", "eV": {"r²SCAN+rVV10": 0.38, "HSE06-D3(BJ)": 0.49, "rev-vdW-DF2": 0.25, "RPBE": 0.47}, "agreement": "The slab's 3 methods with dispersion span 0.24 eV, or 63% of r²SCAN+rVV10's value.", "zero_point_term_to_add_eV": {"r²SCAN+rVV10": -0.01}}, {"quantity": "adsorption energy", "definition": "The energy of the adsorbed complex less that of the reactants apart. It's negative where the gas binds, before any of its bonds parts. In that state it already has a chemical bond to the surface (As60–Br63 at 2.87 Å). Only places near the reacting sites were searched.", "eV": {"r²SCAN+rVV10": -0.82, "HSE06-D3(BJ)": -0.82, "rev-vdW-DF2": -0.86, "RPBE": -0.21}, "agreement": "The slab's 3 methods with dispersion agree on the sign, and span 0.04 eV, or 5% of r²SCAN+rVV10's value. RPBE, without dispersion, has the same sign as r²SCAN+rVV10.", "zero_point_term_to_add_eV": {"r²SCAN+rVV10": 0.01}}, {"quantity": "reaction energy", "definition": "The energy of the path's end less that of the reactants apart. It's negative where the step releases energy. The product is the minimum in which this path ends, and may not be the lowest.", "eV": {"r²SCAN+rVV10": -1.97, "HSE06-D3(BJ)": -1.97, "rev-vdW-DF2": -1.88, "RPBE": -1.1}, "agreement": "The slab's 3 methods with dispersion agree on the sign, and span 0.09 eV, or 5% of r²SCAN+rVV10's value. RPBE, without dispersion, has the same sign as r²SCAN+rVV10.", "zero_point_term_to_add_eV": {"r²SCAN+rVV10": 0.01}}], "notes": ["A separate search over sites and conformers found no product of this equation alone that lies more than 0.05 eV below this path's.", "No rate is given, since the barrier or the vibrations that were calculated don't support one."], "states": {"about": "All of these are r²SCAN+rVV10's, unless a key names another method. An atom's number is its place in the cell, and a bonded neighbour is any atom within about 1.3 times the sum of the covalent radii, which at a saddle can be a mere contact. Energies count from the surface before the step, with any arriving gas far away. An imaginary wavenumber is from DFT's curvature along a direction that the optimiser's model gave, so its size is roughly a lower limit. A slab's gap and edges are those of the whole thin slab at its k-points, surface states and underside included, so they aren't the material's own. Those points omit Γ, so they can overstate even the slab's gap, and serve only to compare states. Where a molecule has no bound empty level, its LUMO is a state of its box. The dipole is the whole cell's, and is positive where its positive end is on top. Bader's charges are from VASP's smooth valence density, in basins that critic2 found, and in tests lay up to 0.23 e from those of our DFT code (about 6% of Si's, and 10% of H's). ", "in_order": [{"state": "the surface before the step", "is": "a minimum", "lengths_Å": {"In52–As60": 2.59}, "bonded_neighbours_Å": {"In52": "Br61 2.51, As60 2.59, As37 2.63, As49 2.77", "As60": "Ga57 2.42, In52 2.59, In41 2.62"}, "bader_charges_e": {"In52": 0.94, "As60": -0.6}, "gap_eV": {"r²SCAN+rVV10": 1.64, "HSE06-D3(BJ)": 2.03}, "band_edges_from_the_vacuum_eV": {"r²SCAN+rVV10": {"highest_filled": -5.84, "lowest_empty": -4.2}, "HSE06-D3(BJ)": {"highest_filled": -6.01, "lowest_empty": -3.98}}, "dipole_e_Å": -0.36}, {"state": "the arriving gas", "is": "a molecule of Br₂", "lengths_Å": {"Br63–Br64": 2.29}, "bonded_neighbours_Å": {"Br63": "Br64 2.29", "Br64": "Br63 2.29"}, "bader_charges_e": {"Br63": 0.0, "Br64": 0.0}, "homo_lumo_gap_eV": {"r²SCAN+rVV10": 2.64, "HSE06-D3(BJ)": 3.7}}, {"state": "the adsorbed complex", "is": "a minimum off the path, the lowest that was found with the gas whole, which may lie at another site", "energy_eV": -0.82, "lengths_Å": {"Br63–Br64": 2.47, "Br63–Ga57": 2.56, "Br63–As60": 2.87}, "bonded_neighbours_Å": {"Ga57": "As51 2.42, As48 2.44, As60 2.55, Br63 2.56", "As60": "Ga57 2.55, In52 2.61, In41 2.67, Br63 2.87", "Br63": "Br64 2.47, Ga57 2.56, As60 2.87", "Br64": "Br63 2.47"}, "bader_charges_e": {"Ga57": 0.7, "As60": -0.53, "Br63": -0.12, "Br64": -0.2, "sum over the atoms from the gas": -0.32}, "gap_eV": {"r²SCAN+rVV10": 1.18, "HSE06-D3(BJ)": 1.57}, "dipole_e_Å": -0.59, "other_bonds_since_the_reactants": "Ga57–Br63 and As60–Br63 formed"}, {"state": "the path's start", "is": "a minimum", "energy_eV": -2.32, "lengths_Å": {"In52–Br63": 5.72, "Br63–Br64": 3.69, "As60–Br64": 2.34, "In52–As60": 2.68}, "bonded_neighbours_Å": {"In52": "Br61 2.48, As37 2.63, As49 2.67, As60 2.68", "As60": "Br64 2.34, Ga57 2.48, In41 2.66, In52 2.68", "Br63": "In53 2.54", "Br64": "As60 2.34"}, "bader_charges_e": {"In52": 0.99, "As60": -0.25, "Br63": -0.56, "Br64": -0.32, "sum over the atoms from the gas": -0.88}, "gap_eV": {"r²SCAN+rVV10": 1.61, "HSE06-D3(BJ)": 2.01}, "dipole_e_Å": -0.72, "other_bonds_since_the_reactants": "In53–Br63 formed"}, {"state": "the saddle", "is": "a saddle", "energy_eV": -1.94, "lengths_Å": {"In52–Br63": 2.95, "Br63–Br64": 3.46, "As60–Br64": 2.38, "In52–As60": 2.68}, "angles_deg": {"Br64–Br63–In52": 78, "As60–In52–Br63": 86}, "bonded_neighbours_Å": {"In52": "Br61 2.48, Br63 2.95, As49 2.65, As60 2.68, As37 3.30", "As60": "Br64 2.38, Ga57 2.51, In41 2.67, In52 2.68", "Br63": "In53 2.70, In52 2.95", "Br64": "As60 2.38"}, "bader_charges_e": {"In52": 1.09, "As60": -0.22, "Br63": -0.58, "Br64": -0.34, "sum over the atoms from the gas": -0.92}, "gap_eV": {"r²SCAN+rVV10": 1.42, "HSE06-D3(BJ)": 1.79}, "dipole_e_Å": -0.45, "other_bonds_since_the_reactants": "In53–Br63 formed, and As37–In52 parted"}, {"state": "the path's end", "is": "a minimum", "energy_eV": -1.97, "lengths_Å": {"In52–Br63": 2.69, "Br63–Br64": 3.54, "As60–Br64": 2.39, "In52–As60": 2.7}, "bonded_neighbours_Å": {"In52": "Br61 2.48, Br63 2.69, As49 2.67, As60 2.70", "As60": "Br64 2.39, Ga57 2.56, In41 2.68, In52 2.70", "Br63": "In52 2.69, In53 2.77", "Br64": "As60 2.39"}, "bader_charges_e": {"In52": 1.13, "As60": -0.23, "Br63": -0.54, "Br64": -0.36, "sum over the atoms from the gas": -0.9}, "gap_eV": {"r²SCAN+rVV10": 1.43, "HSE06-D3(BJ)": 1.79}, "dipole_e_Å": -0.41, "other_bonds_since_the_reactants": "In53–Br63 formed, and As37–In52 parted"}]}, "structures": {"about": "Positions in Å of the reacting groups and the atoms that hold them, with the vacuum along +z. The minima and saddles are r²SCAN+rVV10's. The slab is periodic in its plane, so two bonded atoms may be printed a cell apart.", "the path's start": "As37 -0.81 -1.24 12.54; In41 3.38 1.17 12.52; As49 -0.90 2.37 14.35; In52 -0.03 -0.10 14.79; In53 3.53 4.95 14.83; Ga57 3.91 -2.48 14.07; As60 2.62 -0.42 14.51; Br61 -0.89 -1.09 16.89; Br63 3.00 4.12 17.17; Br64 3.77 0.63 16.26", "the saddle": "As37 -0.61 -0.98 12.84; In41 3.44 1.10 12.43; As49 -1.01 2.61 14.41; In52 0.61 0.75 15.38; In53 3.34 4.74 14.56; Ga57 4.04 -2.54 14.07; As60 2.92 -0.36 14.61; Br61 -0.39 -0.40 17.35; Br63 2.26 3.01 16.33; Br64 4.60 0.48 16.06", "the path's end": "As37 -0.63 -0.96 12.83; In41 3.44 1.09 12.45; As49 -0.92 2.52 14.49; In52 0.95 1.18 15.83; In53 3.44 4.83 14.51; Ga57 4.03 -2.50 14.09; As60 2.92 -0.28 14.70; Br61 0.13 0.18 17.95; Br63 2.46 3.27 16.59; Br64 4.71 0.59 16.04"}, "notes_on_the_results": {"doubts": ["At the path's start Br63–Br64 parted already. No saddle was located for that, and one may lie higher.", "One of the potential's lowest adsorbed complexes reacted as DFT relaxed it, by this step or another, so there may be a way with no barrier."]}, "run_times": ["search for the lowest product with the learned potential PET-MAD and D3(BJ), 2 runs (62 to 64 atoms): 103 to 195 s each on 16 vCPUs (AMD EPYC).", "r²SCAN+rVV10 relaxation in VASP, with the learned potential PET-MAD choosing the steps, 10 runs (60 to 64 atoms): 881 to 3,562 s each on 32 vCPUs (AMD EPYC).", "r²SCAN+rVV10 single point in VASP, after a rough start in RPBE, 13 runs (60 to 64 atoms): 1,037 to 7,847 s each on 32 vCPUs (AMD EPYC, Intel Xeon).", "r²SCAN+rVV10 relaxation of a molecule in VASP, with the learned potential PET-MAD choosing the steps (2 atoms): 223 s on 8 vCPUs (AMD EPYC).", "r²SCAN+rVV10 single point of a molecule in VASP, after a rough start in RPBE (2 atoms): 199 s on 8 vCPUs (AMD EPYC).", "relaxations with the learned potential PET-MAD and D3(BJ) (62 atoms): 43 s on 8 vCPUs (AMD EPYC).", "search for the step's paths with the learned potential PET-MAD and D3(BJ) (64 atoms): 987 s on 16 vCPUs (Intel Xeon).", "starts for a second search with the learned potential PET-MAD and D3(BJ) (64 atoms): 130 s on 8 vCPUs (AMD EPYC).", "searches for saddles and their ends with a learned potential, and not DFT (64 atoms): 76 s on one shared H100.", "r²SCAN+rVV10 search for saddles and their ends in VASP, with the learned potential PET-MAD choosing the steps, 3 runs (64 atoms): 9,094 to 15,978 s each on 32 vCPUs (AMD EPYC).", "rev-vdW-DF2 single point of a molecule in VASP, after a rough start in RPBE (2 atoms): 129 s on 8 vCPUs (Intel Xeon).", "RPBE single point of a molecule in VASP, after a rough start in RPBE (2 atoms): 41 s on 8 vCPUs (AMD EPYC).", "HSE06-D3(BJ) single point of a molecule in VASP, after a rough start in RPBE (2 atoms): 54 s on 8 vCPUs (Intel Xeon).", "rev-vdW-DF2 single point in VASP, after a rough start in RPBE, 5 runs (62 to 64 atoms): 836 to 1,989 s each on 32 vCPUs (AMD EPYC, Intel Xeon).", "RPBE single point in VASP, after a rough start in RPBE, 5 runs (62 to 64 atoms): 636 to 1,014 s each on 32 vCPUs (AMD EPYC, Intel Xeon).", "HSE06-D3(BJ) single point in VASP, after a rough start in RPBE, 5 runs (62 to 64 atoms): 6,702 to 17,270 s each on 32 vCPUs (AMD EPYC).", "r²SCAN+rVV10 force constants by finite differences in VASP, 5 runs (62 to 64 atoms): 10,455 to 17,725 s each on 32 vCPUs (AMD EPYC, Intel Xeon).", "r²SCAN+rVV10 force constants by finite differences in VASP (2 atoms): 281 s on 8 vCPUs (AMD EPYC)."]}